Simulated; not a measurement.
{"material": "amorphous B₅₂C₄₈ at 2.981 g/cm³", "nominal_atomic_percent": {"B": 52.0, "C": 48.0}, "how_its_cells_were_made": "Learned potentials (NEPs) cooled 6 melts of about 100 atoms (starting temperature 3700 to 4400 K) at 8.1 to 150 K/ps, at the stated density. Of several coolings of each, the amorphous one of lowest energy was annealed by the learned potential PET-MAD. The amorphous ones were 6 from NEP89. VASP, in r²SCAN+rVV10 without spin, then relaxed each glass's atoms at 0 K. Springs hindered gas molecules from forming while it was hot. The density is an input. So fast a quench leaves far more dangling bonds than a real film has, and the composition may really crystallise or unmix.", "cell": "Number 2 of 6. One cell's values scatter about the glass's.", "atoms_in_the_cell": {"B": 52, "C": 48}, "structure": {"method": "A learned potential's quench, last relaxed in r²SCAN+rVV10 by our DFT code.", "cubic_cell_side_angstrom": 8.592, "positions_angstrom": {"B": [[4.38, 0.53, 2.33], [6.26, 4.34, 1.42], [7.81, 6.44, 8.53], [0.38, 3.72, 1.68], [3.5, 8.09, 7.6], [6.72, 4.69, 5.09], [0.96, 7.69, 6.02], [5.51, 3.33, 4.91], [7.71, 6.85, 5.53], [5.0, 4.08, 2.52], [6.16, 4.17, 8.36], [6.37, 0.18, 7.96], [3.24, 0.24, 6.15], [4.3, 6.59, 2.06], [3.73, 1.67, 1.36], [4.98, 0.53, 0.78], [7.36, 8.56, 5.79], [7.29, 7.78, 4.2], [0.6, 4.9, 5.84], [1.98, 7.63, 2.22], [4.82, 3.61, 0.69], [0.77, 7.97, 3.65], [2.84, 5.73, 6.49], [8.27, 6.33, 3.97], [7.09, 3.27, 5.99], [1.98, 0.76, 0.25], [4.14, 1.9, 3.32], [6.66, 7.16, 2.51], [6.76, 1.72, 5.49], [7.33, 2.42, 0.4], [3.0, 7.68, 4.35], [7.09, 5.24, 7.52], [3.62, 5.77, 8.5], [5.06, 7.84, 6.83], [8.41, 8.29, 0.85], [5.19, 6.43, 4.72], [1.79, 4.23, 4.15], [0.29, 5.61, 1.7], [0.62, 1.59, 3.49], [4.65, 0.02, 3.87], [0.56, 1.34, 7.08], [7.53, 1.56, 3.92], [5.09, 1.69, 6.03], [2.98, 4.46, 2.08], [6.24, 5.79, 0.35], [4.73, 3.98, 7.49], [6.32, 0.93, 1.88], [2.28, 3.27, 0.38], [3.02, 2.23, 7.13], [7.66, 4.55, 2.44], [1.59, 6.96, 8.59], [8.38, 2.52, 5.04]], "C": [[6.1, 0.5, 6.45], [8.52, 2.47, 8.08], [2.26, 1.95, 1.2], [3.48, 7.84, 2.73], [2.52, 0.85, 7.43], [7.47, 8.47, 2.04], [7.73, 8.0, 8.13], [3.37, 4.32, 0.54], [3.05, 2.01, 4.4], [7.33, 3.55, 7.49], [2.89, 3.4, 5.04], [4.04, 1.03, 5.06], [1.74, 8.46, 4.86], [1.03, 6.48, 2.98], [1.69, 4.52, 6.78], [4.2, 4.22, 5.22], [6.68, 5.88, 6.16], [0.78, 3.49, 0.16], [5.79, 7.49, 3.79], [2.71, 6.78, 7.66], [0.67, 5.82, 0.18], [5.38, 2.88, 3.38], [4.06, 5.25, 2.84], [1.01, 4.66, 8.03], [1.69, 1.35, 4.65], [4.84, 6.57, 0.54], [1.05, 2.09, 5.83], [8.28, 4.05, 4.98], [1.74, 3.69, 2.74], [4.33, 5.11, 6.54], [4.48, 2.47, 7.33], [7.11, 5.9, 1.68], [0.6, 6.31, 5.43], [4.11, 5.43, 4.3], [6.19, 1.42, 0.33], [1.36, 8.16, 0.95], [7.65, 4.89, 3.9], [1.62, 5.8, 4.29], [4.82, 2.06, 0.17], [5.23, 6.37, 6.25], [1.4, 2.36, 2.36], [8.21, 0.26, 3.27], [7.37, 3.12, 1.83], [2.07, 3.13, 6.31], [8.56, 8.46, 6.89], [2.96, 6.24, 4.87], [4.86, 7.92, 8.44], [6.6, 2.19, 2.8]]}}, "density": {"method": "It's an input.", "g_per_cm3": 2.98}, "pressure": {"method": "The static pressure at that density, in r²SCAN+rVV10 by our DFT code.", "known_error": "It was within 1.5 GPa of VASP's in 19 films. It depends on the quench, and isn't a prediction of a deposited film's stress.", "caution": "Some of these results are doubtful; see the notes after them.", "gpa": 24.4, "notes_on_the_results": {"caution": ["At this density the quenched network is strongly compressed, so the values below aren't those of a film that is free of stress."]}}, "thermal_conductivity": {"method": "Calculated by the harmonic theory of Allen and Feldman, in r²SCAN+rVV10 without spin, by our plane-wave PAW DFT code. That relaxed the cell's atoms again at its volume, to 0.003 eV/Å, and found its force constants by perturbation theory, at 500 eV and the k-point (¼, ¼, ¼). They were interpolated to 4×4×4 wavevectors, with the long-ranged forces of the Born charges. A mode's diffusivity sums its couplings to the others by the heat flux, and we gave that sum's delta function a Gaussian's standard deviation of 2.6 meV, which is four spacings of the lower half of the modes. The modes have Bose–Einstein statistics, and the structure is frozen at every temperature. Anharmonicity, the long free paths of sound waves, any electrons' heat and a film's interfaces are left out.", "known_error": "It failed its check, and can read far too low. For 17 films of silicon nitride, silicon and carbon at room temperature, it gave a median 0.7 of the measured value, and 0.4 to 1.0 for eight in ten. It told them apart no better than one constant does. Hydrogenated silicon came out at a third of the measured value, and a bulk diamond-like carbon at under a tenth. Three carbon films read 0.8 to 1.5 at room temperature, and 0.4 to 0.9 at 100 K.", "cautions": ["Some of these results are doubtful; see the notes after them."], "at_300_k_w_per_m_k": 2.07, "along_x_y_and_z_at_300_k_w_per_m_k": [1.9, 2.21, 2.11], "by_temperature_w_per_m_k": {"100 K": 0.477, "150 K": 0.919, "200 K": 1.36, "250 K": 1.75, "300 K": 2.07, "400 K": 2.54, "500 K": 2.83, "600 K": 3.03}, "notes_on_the_results": {"cautions": ["In this cell, halving or doubling the Gaussian changes the value at 300 K by 12%.", "In this cell, halving or doubling the Gaussian changes the value at 100 K by 38%."]}}, "dielectric_response": {"method": "Perturbation theory in r²SCAN+rVV10 by our DFT code, on a shifted 2×2×2 mesh, with the ions' part from the harmonic modes at Γ. One soft mode can dominate that part in a cell.", "known_error": "These weren't checked against measurements, and defect levels in a quenched cell's gap can inflate them. In 16 cells the electronic constant was a median 7% above that of a method in VASP, and the static one 11%.", "electronic_dielectric_constant": 12.7, "static_dielectric_constant": 17.9, "mean_born_charges_e": {"B": 1.2, "C": -1.3}}, "run_times": ["r²SCAN+rVV10 relaxation, perturbation theory with a field and Allen–Feldman sums in our DFT code (100 atoms): 318 s on 16 vCPUs (AMD EPYC)."]}